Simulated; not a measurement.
{"formula": "Ta3Au", "space_group": "Pm-3n", "property": "surface energy and work function", "of": {"face": "(1 0 0)", "termination": "half a plane of Ta, with Ta2Au at 1.30 Å beneath it as cut"}, "method": {"name": "r²SCAN on a slab", "program": "dft", "known_error": "In our r²SCAN tests on four faces of Fe and Ni, work functions were 0.25 to 1.0 eV too low, and Fe's mean surface energy matched measurement; other magnets' are untested."}, "notes": ["The slab was started in the crystal's magnetic order, and no other was tried at the face.", "The surface stress is rough: in our test on one face of a metal, it went from 0.8 to 1.9 N/m with the mesh and the thickness.", "The cut leaves half of one plane on each side, and a face that ends in a whole plane can have very different values.", "The cut breaks 33.2 Ta–Ta (2.61 to 3.19 Å) and 22.1 Ta–Au (2.91 Å) bonds per nm², for the two new faces together.", "The slab is bare and stoichiometric. A learned potential (PET-OMat) chose its cut and starting positions, from which r²SCAN relaxed it. A reconstruction may have been missed, and no other thickness was tried.", "The values leave out spin–orbit coupling."], "caution": "The crystal's structure or ground state is in some doubt; see the notes after the results.", "values": {"surface_energy_J_per_m2": 2.6, "work_function_eV": 4.21, "tensile_surface_stress_averaged_over_directions_N_per_m": 2.7, "outer_atoms_move_out_from_slab_middle_A": {"Ta": -0.19}}, "structure": {"cell": {"a": 5.21}, "sites": [["Ta", "6c", 0.25, 0, 0.5], ["Au", "2a", 0, 0, 0]], "relaxed_in": "r²SCAN", "starting_structure": "a measured one from the Crystallography Open Database", "slab": {"atoms": 32, "thickness_A": 10.4, "surface_cell": {"a": 7.37, "b": 7.37, "gamma": 90.0}}}, "ground_state": {"method": "r²SCAN", "program": "dft", "energy_above_hull_meV_per_atom": 54, "magnetic_order": "ferromagnetic", "kind_of_order_is_decided_in_this_method": false}, "notes_on_the_results": {"notes": ["Another cut of this face gives 2.57 J/m², as the mean of its two sides.", "The remaining notes are on the crystal's structure and ground state.", "The magnetic order is undecided, since the lowest states are too close to rank with confidence. DFT often gives a metal weak moments that the real one lacks, so this one's may not be real."]}, "run_times": {"this_property": ["The learned potential PET-OMat, first guess at the structure, which DFT may not use (8 atoms): 9 s on 4 vCPUs (Intel Xeon).", "The learned potential PET-OMat, screening and relaxations of candidate slabs, 4 runs (at most 96 atoms): from 36 s (1 face) to 2.4 min (8 faces) on 16 vCPUs, summing to 4.3 min.", "r²SCAN relaxation in a fixed cell, 10 runs (spin-polarised, cell with vacuum): from 3.2 min (16 atoms, 49 k-points, 5 steps) to 21 min (32 atoms, 25 k-points, 6 steps) on 16 vCPUs, summing to 2.0 h.", "r²SCAN single point, 9 runs: from 58 s (24 atoms, 88 k-points, cell with vacuum) to 6.9 min (32 atoms, 64 k-points, spin-polarised, cell with vacuum) on 16 vCPUs (AMD EPYC), summing to 22 min.", "r²SCAN single point, 6 runs (8 atoms): from 48 s (1,584 k-points) to 5.5 min (1,584 k-points, spin-polarised) on 4 vCPUs (AMD EPYC), summing to 16 min.", "Together these used 40 vCPU-hours.", "These runs were for 5 cuts of its faces together."]}}